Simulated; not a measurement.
{"formula": "Na3PbF7", "space_group": "Cm", "property": "electric field gradients and quadrupole couplings", "method": {"name": "r²SCAN", "program": "dft", "known_error": "In our tests on 74 crystals, 83 quadrupole couplings of various elements lay typically 10% from the measured ones, and within 25% four times in five, though small ones can be far off."}, "notes": ["The gradients are for atoms at rest. Vzz is the tensor's principal value of largest size. A coupling is the size of eQVzz/h, for the isotope's tabulated quadrupole moment Q (Stone, IAEA, INDC(NDS)-0833, 2021). A site's number counts its element's sites in the structure's order.", "Spin–orbit coupling is left out, which can move the gradients at and beside Pb. In our tests it moved some heavy elements' by next to nothing, and Bi's in Bi₂Se₃ by over half.", "We haven't compared a gradient at Pb with measurement, so the known error doesn't cover it.", "The remaining notes are on the crystal's structure and ground state.", "The gap of a halide in r²SCAN is typically 25 to 35% too narrow, by our tests."], "caution": "Some of these results are doubtful; see the notes after them.", "structure": {"cell": {"a": 7.723, "b": 7.667, "c": 6.331, "beta": 124.54}, "sites": [["Na", "2a", 0, 0, 0], ["Na", "4b", 0.016, 0.2702, 0.5504], ["Pb", "2a", 0.4622, 0, 0.0109], ["F", "2a", 0.1238, 0, 0.7481], ["F", "2a", 0.3557, 0, 0.2597], ["F", "2a", 0.6621, 0, 0.8785], ["F", "4b", 0.1596, 0.3119, 0.2881], ["F", "4b", 0.3783, 0.2347, 0.7957]], "relaxed_in": "r²SCAN", "starting_structure": "a calculated one from the Alexandria database"}, "values": {"sites": {"Na1": {"Vzz_1e21_V_per_m2": 1.06, "asymmetry": 0.96, "Vzz_axis": "at 73° to its shortest bond (to F)", "isotope": "23Na", "quadrupole_coupling_size_MHz": 2.65, "highest_NQR_line_MHz": 1.52}, "Na2": {"Vzz_1e21_V_per_m2": 1.0, "asymmetry": 0.27, "Vzz_axis": "at 67° to its shortest bond (to F)", "isotope": "23Na", "quadrupole_coupling_size_MHz": 2.51, "highest_NQR_line_MHz": 1.27}, "Pb": {"Vzz_1e21_V_per_m2": 6.72, "asymmetry": 0.45}, "F1": {"Vzz_1e21_V_per_m2": 10.7, "asymmetry": 0.08}, "F2": {"Vzz_1e21_V_per_m2": 10.8, "asymmetry": 0.02}, "F3": {"Vzz_1e21_V_per_m2": 10.7, "asymmetry": 0.26}, "F4": {"Vzz_1e21_V_per_m2": 12.0, "asymmetry": 0.24}, "F5": {"Vzz_1e21_V_per_m2": 11.5, "asymmetry": 0.14}}}, "ground_state": {"method": "r²SCAN", "program": "dft", "energy_above_hull_meV_per_atom": 3, "magnetic_order": "none"}, "notes_on_the_results": {"notes": ["Where the asymmetry is near 1, Vzz's sign and axis say little."]}, "run_times": {"this_property": ["r²SCAN single point with electric field gradients (11 atoms, 245 k-points): 26 s on 4 vCPUs (Intel Xeon)."]}}